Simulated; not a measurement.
{"formula": "NaFeSe2", "space_group": "C2/c", "property": "Bader charges", "method": {"name": "r²SCAN, with Bader's analysis of the density", "program": "our DFT code", "known_error": "In our tests on over 100 crystals, our DFT code's and VASP's mean charges of an element differed by 0.01 e in the median, and by about 0.3 e at most, in perchlorates, where our DFT code's match a calculation with all the electrons."}, "notes": ["A Bader charge is not an oxidation state: in a salt it's usually smaller, and in an alloy it also counts how the atoms share the space.", "Our own script averages the atoms' charges, and gives any maximum of the density on a bond between two like atoms of a non-metal or metalloid to those atoms.", "The remaining notes are on the crystal's structure and ground state.", "r²SCAN can choose the wrong magnetic order, or give one to a crystal that really has none."], "caution": "The crystal's structure or ground state is in some doubt; see the notes after the results.", "values": {"mean_charges_e": {"Na": 0.87, "Fe": 0.98, "Se": -0.93}, "mean_basin_volumes_Å3": {"Na": 10.6, "Fe": 13.0, "Se": 37.5}}, "structure": {"cell": {"a": 7.98, "b": 10.158, "c": 5.809, "beta": 123.11}, "sites": [["Na", "4e", 0, 0.128, 0.25], ["Fe", "4e", 0, 0.506, 0.25], ["Se", "8f", 0.2026, 0.373, 0.1603]], "relaxed_in": "r²SCAN", "starting_structure": "a calculated one from the Alexandria database"}, "ground_state": {"method": "r²SCAN", "program": "our DFT code", "energy_above_hull_meV_per_atom": 0, "magnetic_order": "antiferromagnetic"}, "notes_on_the_results": {"notes": ["The remaining notes are on the crystal's structure and ground state.", "Without a U, the gap in r²SCAN of a compound with moments on an open d shell can be several times too narrow."]}, "run_times": {"this_property": ["Our DFT code, r²SCAN single point with Bader charges (8 atoms, 200 k-points, spin-polarised): 21 s on 16 vCPUs (AMD EPYC)."]}}